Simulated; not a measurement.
{"formula": "Sr2Ir3PtSi4", "space_group": "P-4m2", "property": "orbital make-up of the electronic states", "method": {"name": "r²SCAN, with Löwdin's projections of the states", "program": "our DFT code", "known_error": "In our tests on 61 crystals, our DFT code and VASP agreed within 0.05 eV on a centre and 1 point on a share nine times in ten, but another choice of orbitals often changes a share by 10 to 60% of itself, and typically moves a centre by 0.1 eV, or by 0.3 for an early metal's d and 0.7 for a metal's p."}, "notes": ["Our DFT code projects the states on free atoms' orbitals, made orthogonal by Löwdin's method, and our own script averages over energy, so counts and shares are approximate.", "A shell's centre is the mean energy of the middle 80% of its filled states, over all its element's atoms, and its marks are the means around their 10% and 90% points. Its count includes its share of the bonds, so a formally empty shell has one too.", "Energies are from the Fermi level, and states are counted down to −12 eV, or −17 for Si 3p. A shell may have gaps between its marks, so its centre is a mean and needn't be a level. Weight in a distant band can pull a mark far out, and the centre too.", "Densities of states are of both spins, and are converged to about 5%, except beside narrow peaks and in dips. Those at the Fermi level are averaged over about 0.1 eV, so beside a steep edge they take in its tail.", "The rest of the states lies in shells that aren't named, such as most elements' outer s, or in no orbital, as between the atoms. Most metals' empty p shells aren't projected on, so their neighbours' counts and shares take in part of that weight.", "The empty d shell of Sr is projected on for the shares, and not for the counts.", "The d shell of Sr is wide enough to take in part of the neighbours' states, so its weight at the Fermi level can be too high.", "These states are calculated without spin–orbit coupling, which would split Ir 5d and Pt 5d."], "structure": {"cell": {"a": 4.157, "c": 10.254}, "sites": [["Sr", "2g", 0, 0.5, 0.2545], ["Ir", "1a", 0, 0, 0], ["Ir", "2g", 0, 0.5, 0.6234], ["Pt", "1b", 0.5, 0.5, 0], ["Si", "1c", 0.5, 0.5, 0.5], ["Si", "1d", 0, 0, 0.5], ["Si", "2g", 0, 0.5, 0.8696]], "relaxed_in": "r²SCAN", "starting_structure": "a calculated one from the Alexandria database"}, "values": {"filled_shells": {"Ir 5d": {"electrons_per_atom": 8.2, "centre_eV": -3.32, "lower_mark_eV": -5.8, "upper_mark_eV": -1.5}, "Pt 5d": {"electrons_per_atom": 9.0, "centre_eV": -4.59, "lower_mark_eV": -6.6, "upper_mark_eV": -2.6}, "Si 3p": {"electrons_per_atom": 2.9, "centre_eV": -4.11, "lower_mark_eV": -7.0, "upper_mark_eV": -0.7}}, "states_at_the_fermi_level_per_eV_per_atom": 0.53, "mean_states_per_eV_per_atom_in_ranges_from_the_fermi_level": {"−1.5 to 0 eV": 0.4, "−0.3 to 0 eV": 0.47, "0 to 0.3 eV": 0.57, "0 to 1.5 eV": 0.46}, "shares_at_the_fermi_level_percent": {"Si 3p": 35, "Ir 5d": 32, "Sr 4d": 18, "Pt 5d": 5, "the rest": 11}, "states_at_the_fermi_level_per_eV_per_atom_of_its_element": {"Sr 4d": 0.47, "Ir 5d": 0.56, "Pt 5d": 0.29, "Si 3p": 0.46}}, "ground_state": {"method": "r²SCAN", "program": "our DFT code", "energy_above_hull_meV_per_atom": 98, "magnetic_order": "none"}, "notes_on_the_results": {"notes": ["Within 1.5 eV of the Fermi level the density of states, per eV and atom and averaged over about 0.1 eV, is highest (0.61) at +0.30 eV. Within 1.5 eV of the Fermi level it is lowest (0.28) at +1.45 eV.", "The remaining notes are on the crystal's structure and ground state.", "Spin–orbit coupling takes the ground state's density of states at the Fermi level from 0.53 to 0.41 per eV per atom."]}, "run_times": {"this_property": ["Our DFT code, r²SCAN single point with density of states, 2 runs (10 atoms, 324 k-points, 1,792-point k-mesh for the density of states): 25 to 27 s each on 16 vCPUs (AMD EPYC).", "Of these, the runs added for the analysis of the shells (methods run: r²SCAN) used 7.2 vCPU-minutes.", "Of these, the runs added for the analysis of the Fermi level (methods run: r²SCAN) used 6.7 vCPU-minutes.", "A calculation may also rest on runs that weren't added for it."]}}